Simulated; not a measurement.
{"formula": "KCe3S6", "space_group": "P2_1/m", "property": "band gap", "method": {"name": "HSE06, without phonons or spin–orbit coupling", "program": "dft", "known_error": "We have no test on such magnets, and in our tests on 44 magnetic insulators of 3d metals HSE06 missed the measured gap by 0.7 eV on average."}, "notes": ["The least direct gap is taken within one spin.", "HSE06's band edges were sought on its k-mesh, at points where the ground state's bands lie at or near their edges, and where its own levels pointed to a narrower gap. So a place that symmetry doesn't fix is usually taken from those bands, and is only rough.", "Coordinates of k are in the reciprocal axes of the conventional cell.", "The remaining notes are on the crystal's structure and ground state.", "r²SCAN leaves the 4f electron of trivalent Ce at the Fermi level, which can make an insulator a metal. A partly filled 4f shell has several states in r²SCAN, and a calculation can end in one that is up to 0.1 eV per atom above the lowest.", "r²SCAN+rVV10 can give a metal moments that are too large, or that the real one lacks, and can choose the wrong order."], "caution": "Some of these results are doubtful; see the notes after them.", "values": {"band_gap_eV": 0.64, "gap_type": "indirect, but nearly direct", "valence_top_at": "near k = (0, 0.25, 0.5)", "conduction_bottom_at": "zone-boundary point k = (0.5, 0.5, −0.5)", "least_direct_gap_eV": 0.65, "least_direct_gap_at": "zone-boundary point k = (0.5, 0.5, −0.5)", "sizes_of_the_largest_moments_within_atomic_spheres_μB": {"Ce": 0.96}}, "structure": {"cell": {"a": 11.352, "b": 4.205, "c": 11.412, "beta": 107.18}, "sites": [["K", "2e", 0.0835, 0.25, 0.1919], ["Ce", "2e", 0.1611, 0.25, 0.5842], ["Ce", "2e", 0.4838, 0.25, 0.3263], ["Ce", "2e", 0.6895, 0.25, 0.0165], ["S", "2e", 0.1482, 0.25, 0.928], ["S", "2e", 0.3832, 0.25, 0.5257], ["S", "2e", 0.4604, 0.25, 0.0803], ["S", "2e", 0.6827, 0.25, 0.7696], ["S", "2e", 0.7242, 0.25, 0.2735], ["S", "2e", 0.9192, 0.25, 0.5829]], "relaxed_in": "r²SCAN+rVV10", "starting_structure": "a calculated one from the Alexandria database"}, "ground_state": {"method": "r²SCAN+rVV10", "program": "dft", "energy_above_hull_meV_per_atom": 41, "band_gap_eV": 0.0, "magnetic_order": "ferrimagnetic", "kind_of_order_is_decided_in_this_method": false}, "notes_on_the_results": {"notes": ["Both edges belong to the majority spin.", "HSE06's run for the gap ends with other moments than the ground state's: the net moment per formula unit goes from 0.03 to 1.00 μB.", "The structure was relaxed as a metal's, since r²SCAN+rVV10 leaves it no gap."]}, "run_times": {"this_property": ["HSE06 single point with band energies, 3 runs (20 atoms, 36 k-points, spin-polarised): from 6.6 h (bands at 5 k-points) to 9.0 h (bands at 10 k-points) on 32 vCPUs (Intel Xeon), summing to 24 h.", "PBEsol+U single point, 2 runs (20 atoms, 8 k-points, spin-polarised): 55 s to 2.5 min each on 4 vCPUs (Intel Xeon).", "PBEsol+U search for the lowest filling of the orbitals (20 atoms, 8 k-points, spin-polarised, light settings): 4.4 min on 4 vCPUs (Intel Xeon).", "Together these used 762 vCPU-hours."]}}